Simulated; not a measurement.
{"material": "amorphous Ti₀.₇Si₀.₃O₁.₂₂N₀.₅₂ on 4H-SiC", "family": "amorphous insulators on GaN and silicon carbide", "design": {"channel": "4H-SiC", "host": "Ti", "guest": "Si", "share": 0.3, "nitrogen": 0.3}, "what": "band alignment of amorphous Ti₀.₇Si₀.₃O₁.₂₂N₀.₅₂ on 4H-SiC(0001)", "method": "The line-up is the mean of 10 stacks in r²SCAN, and the insulator's edges are the median of 6 vibrating cells in dielectric-dependent PBE0. All were quenched with the learned potential PET-MAD. The channel's edges are HSE06's, with spin–orbit coupling. The code is our DFT code, but for the channel's lattice and spin–orbit shift and the permittivity, which are VASP's. The interfaces are abrupt, with no interlayer. A stack has a gap if r²SCAN gives it over 0.3 eV at its one k-point. The others are averaged in, and the barriers are unsound if they are the majority. VASP is version 6.6.1, in our patched build r9 for the channel, and our patched build r10 for the permittivity. Stacks and cells of the glass are tested by their structures, with limits of our own, and those that fail are left out of the means. A stack fails if no chain of bonds leads through its insulator, if it holds a molecule of N₂, or if it partly crystallised. A cell of the glass fails for either of the last two reasons, and also counts as partly crystallised if neighbouring cations' bond-order vectors q₆ overlap by over 0.5 on average. One with a bond between two anions is also run in r²SCAN on 2×2×2 k-points, and fails unless it has a gap of at least 0.5 eV there. Any that fail several tests are counted under only one. The method's own check against measurements was made without these tests. In 3 of the 6 cells of the glass that count, the conduction edge passes over a different number of empty levels in the snapshot than at rest, so its shift with the vibrations is partly a change of level. PET-MAD gives forces in two ways, as the gradient of its energy and by a quicker direct prediction, which needn't agree with it. The glass alone was quenched with the gradient. The stacks, and the glasses in the method's own check against measurements, were quenched with the direct forces. On average, the middles of the stacks' films are 93% as dense as the glass. The optical permittivity is from r²SCAN in VASP.", "check_against_measurements": {"summary": "Barriers for holes were compared with 18 photoemission values from three groups, mostly of simple oxides on GaN. A change of insulator within one group's values was 0.63 eV off, against 1.03 eV for predicting no change, but among the metal oxides alone it was hardly better than predicting no change. Barriers for electrons failed the same check (1.6 eV off, no better than no change), and oxynitrides, the interface's own dipole and the other properties are unchecked.", "properties": {"barrier for holes": {"bar": "missed, with an error in a change of 0.63 eV, where 0.5 was allowed and predicting no change gives 1.03", "least_change_taken_as_resolved": "0.65 eV"}}, "failed": {"barrier for electrons": "an error in a change of 1.63 eV, against a bar of 0.50 and 1.60 for predicting no change"}}, "known_limit": "Against 12 measured cases on GaN and SiC, ten of this method's conduction edges were within about 0.8 eV, as often high as low. MgO's was about 3 eV too low, and that of an oxide of Al and Ti 1.5 eV too high. So a change in the barrier for electrons between insulators was no better than predicting none.", "caveats": ["By our own rule, a cell is partly crystallised if its cations' strongest Bragg peak is over half a perfect crystal's. Glassy ones have 0.15 to 0.4 of it, and some lie between.", "The hybrid's gaps of these glasses can miss those of real films by about 2 eV either way. Silica's is 9.9 eV against a measured 8.9 (Afanas'ev and Stesmans, 2000), and MgO's barriers on GaN are 2.3 eV for holes and 0.1 for electrons, against a measured 1.2 and 2.8 (Supardan and colleagues, 2019)."], "percent_of_stacks_with_a_gap": 100.0, "channel_gap_ev": 3.137, "values": {"electron_barrier_ev": -0.387, "hole_barrier_ev": 1.097, "insulator_gap_ev": 3.847, "density_g_cm3": 3.204, "optical_permittivity": 4.787}, "standard_errors_of_sampling": {"electron_barrier_ev": 0.122, "hole_barrier_ev": 0.076, "insulator_gap_ev": 0.134, "density_g_cm3": 0.027, "optical_permittivity": 0.079}, "tests_of_the_structures": {"stacks": {"calculated": 10, "passed": 10}, "cells_of_the_glass": {"calculated": 6, "passed": 6}}, "definitions": "The barrier for holes is the channel's valence edge less the insulator's, and that for electrons is the insulator's conduction edge less the channel's. By our own rule, the glass's valence edge passes over one filled level for every 20 anions, which in oxides usually puts it 0.2 to 0.7 eV under the highest, and with nitrogen can put it further. Its conduction edge passes over up to as many empty levels that are spread over fewer than ten atoms.", "run_times": ["r²SCAN and HSE06 on the channel's crystal in our DFT code (8 atoms): 8 s on 16 vCPUs (Intel Xeon).", "melt and quench of the insulator on the channel with PET-MAD, 10 runs (288 atoms): 726 to 2,466 s each on 16 vCPUs (AMD EPYC, Intel Xeon).", "r²SCAN relaxation of the stack in our DFT code, 10 runs (384 atoms): 196 to 513 s each on 16 vCPUs (AMD EPYC, Intel Xeon).", "melt, quench and vibrations of the glass with PET-MAD, on its energy's gradient, 6 runs (110 atoms): 3,798 to 5,255 s each on 4 vCPUs (AMD EPYC, Intel Xeon).", "r²SCAN relaxation of the glass in our DFT code, 6 runs (110 atoms): 140 to 404 s each on 16 vCPUs (AMD EPYC, Intel Xeon).", "levels of the glass in our DFT code, once with HSE06 and twice with dielectric-dependent PBE0, 6 runs (110 atoms): 355 to 1,153 s each on 16 vCPUs (AMD EPYC, Intel Xeon)."]}